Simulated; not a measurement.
{"material": "amorphous SiO₂/largely crystalline HfO₂ with an oxide layer of 50% Gd and 50% Sm, at 3.6×10¹⁴ cations/cm²", "family": "thinner and thicker dipole layers between amorphous silica and largely crystalline hafnia", "design": {"dopant": "Sm", "codopant": "Gd", "share": 50, "cations": 4}, "added_cations_1e14_per_cm2": {"Gd": 1.81, "Sm": 1.81}, "method": "Learned potentials made this structure. NEP89 quenched the two films, and PET-MAD relaxed them, and then, with every mass set to 25 u, melted the middle of the stack at 5000 K, held it at 3200 K for 4.5 ps, cooled it to 1400 K in 9 ps and then to 100 K, and relaxed it. r²SCAN in VASP at 420 eV (PAW, Γ point, dipole correction) then relaxed it for up to 12 steps, towards 0.12 eV/Å. Atoms tagged 0 stayed where the potentials put them, and those tagged 2 moved as one body. A threshold shift is the vacuum step of a blank, which is the same stack with a layer of HfO₂, less this stack's. The learned potential is poor for open 4f shells, so it melted Y in place of Gd, and only the DFT relaxation tells the two apart. There Gd is trivalent, with its 4f electrons held in the core, so their levels are left out of the gap. The learned potential is poor for open 4f shells, so it melted Y in place of Sm, and only the DFT relaxation tells the two apart. There Sm is trivalent, with its 4f electrons held in the core, so their levels are left out of the gap. Our DFT code has no PAW file of Eu, Gd or Yb with 4f in the core, so VASP calculated these cells. The undoped ones are our DFT code's. The blank's layer has as many cations as this one. What HSE06 adds to the blank is taken from a blank with eight. No cell was tested for whether bonds still join the silica to the hafnia.", "check_against_measurements": "At this dose the method failed its check. With La, Al and Y, mean shifts from the blank were 0.165 V off, where predicting no shift gives 0.166, though the three came out in the measured order. From the stack with no layer, which wasn't the check's zero, they were 0.05 V off. The measured values were interpolated or scaled from other doses, and the other elements and quantities are unchecked at this one. Measured with Gd alone, in other stacks: about −0.35 V from a cap of unknown dose, though +0.11 V without the gate's silicon overlayer (Caraveo-Frescas et al., Applied Physics Letters, 2012). No measured shift was compared for Sm.", "limits": "There is no silicon channel, gate metal or fixed charge, and the layer was put at the interface by hand. The potentials have no explicit long-range electrostatics. PET-MAD's energies favour large dipoles more than r²SCAN's do, so it probably exaggerates differences between layers. The slab's free faces can set its gap. The melt's height is fixed by an assumed volume for each oxide, which the added thickness mostly repeats.", "note": "This is one small glass. Its step scatters from glass to glass by 0.6 to 1.2 V, depending on the layer, so only the mean of many is a prediction. A state's shares are of its weight inside VASP's PAW spheres, and another division would give other shares.", "caution": "Some of these results are doubtful; see the notes after them.", "zero_of_the_shifts": "The blank only adds HfO₂ to HfO₂, which should shift nothing, yet its vacuum step lies 0.21 ± 0.05 V from that of the stack with no layer, for an unknown cause. So the zero of these shifts is unsure by about that much, and those from the blank were mostly more negative than the measured ones.", "threshold_shift_of_all_cells_V": {"mean": -0.301, "standard_error": 0.076, "cells": 128, "mean_from_the_stack_with_no_layer": -0.088}, "r2SCAN": {"vacuum_step_hafnia_less_silica_eV": -1.633, "slab_gap_eV": 4.321, "highest_filled_state_shares": {"O": 0.94, "Si": 0.0, "Hf": 0.04, "Sm": 0.02, "Gd": 0.01}, "lowest_empty_state_shares": {"O": 0.14, "Si": 0.0, "Hf": 0.85, "Sm": 0.0, "Gd": 0.0}, "threshold_shift_V": 0.969, "largest_force_left_eV_per_angstrom": 0.108, "dopants": {"Gd": {"effective_coordination_number": 5.34, "oxygen_bond_angstrom": 2.292, "share_of_its_oxygens_on_Si": 0.33, "share_of_its_oxygens_on_Hf": 0.83}, "Sm": {"effective_coordination_number": 5.52, "oxygen_bond_angstrom": 2.331, "share_of_its_oxygens_on_Si": 0.67, "share_of_its_oxygens_on_Hf": 0.5}}, "Si_O_Si_bridges": 43, "oxygens_on_one_Si": 11, "O_O_bonds": 0}, "structure_from_the_learned_potentials": {"cell_angstrom": [10.5, 10.5, 28.0], "elements": "O Si Si O Si Si O O O O O O O O Si Si O Si O O Si O Si O O O O O O O O O Si Si Si Si O Si O O O O O O O O O Si Si Si O O Si O Si Si Si O O Si O Si O O O O O O O O Si O O O O Hf O Hf Hf O O Hf O O Hf O O O O O O O O O Hf O O O O Hf Hf O Hf Hf Hf O O Hf O Hf O O Hf Hf Hf O Hf O Hf Hf O Hf O O O O O O O O O O O O Hf O O Hf O O Hf Hf O O Sm O O Gd O O O Gd O Sm", "tags": "0011110101001001111010101000011110000011100111111000010001011110000010012121122121112112222211121212122112222122222112121111111221211112222112121111111111", "positions_angstrom": [[3.792, 8.636, 7.794], [7.759, 6.128, 6.061], [9.867, 1.061, 9.519], [5.69, 9.214, 12.34], [10.492, 8.748, 9.08], [1.865, 9.874, 11.218], [2.529, 9.743, 5.864], [4.298, 5.174, 9.981], [0.84, 8.974, 7.668], [9.679, 7.335, 9.155], [9.82, 1.981, 8.196], [0.315, 0.647, 6.176], [1.02, 8.762, 10.349], [5.934, 2.507, 5.77], [5.158, 8.145, 8.535], [6.586, 0.079, 11.997], [7.965, 3.711, 12.121], [3.139, 1.236, 9.239], [3.373, 2.286, 12.782], [5.305, 6.587, 8.152], [10.024, 5.133, 15.309], [7.894, 6.068, 7.672], [4.262, 5.202, 11.573], [7.062, 10.428, 5.724], [6.626, 2.976, 9.863], [6.581, 5.103, 5.612], [7.075, 1.338, 7.922], [5.059, 8.904, 5.487], [7.426, 7.683, 5.652], [4.927, 8.259, 10.108], [3.049, 8.854, 12.089], [6.287, 0.439, 10.393], [8.04, 3.445, 10.524], [0.003, 4.905, 6.199], [1.467, 10.311, 6.949], [2.9, 5.617, 5.994], [6.392, 8.9, 7.792], [5.436, 4.038, 6.078], [5.331, 4.24, 12.233], [2.728, 4.66, 11.847], [8.972, 2.056, 10.514], [0.161, 3.307, 6.046], [8.515, 2.015, 5.873], [4.387, 6.723, 12.193], [1.294, 10.35, 12.694], [0.616, 0.817, 10.516], [2.737, 2.595, 10.114], [8.323, 3.604, 13.703], [6.124, 1.534, 9.216], [7.073, 1.446, 6.304], [10.377, 5.223, 7.798], [4.625, 1.343, 8.502], [3.629, 8.592, 6.158], [8.691, 4.77, 9.801], [6.535, 8.962, 6.153], [9.963, 1.967, 6.576], [4.356, 5.309, 8.417], [1.052, 2.85, 12.529], [9.2, 5.596, 5.478], [2.41, 3.029, 11.663], [3.083, 0.064, 10.35], [4.54, 8.308, 11.674], [9.439, 10.021, 9.137], [1.372, 5.433, 5.526], [4.016, 4.548, 5.406], [2.956, 5.472, 7.619], [5.168, 4.098, 7.693], [2.117, 0.875, 8.023], [8.934, 5.062, 14.134], [3.246, 7.139, 5.586], [9.157, 5.873, 8.651], [5.776, 9.129, 16.871], [4.253, 7.471, 22.594], [4.197, 3.91, 18.927], [0.756, 10.286, 22.549], [5.918, 10.325, 18.367], [4.197, 9.118, 18.931], [0.755, 3.666, 21.059], [4.256, 8.917, 21.072], [7.023, 3.345, 14.702], [6.007, 5.081, 20.577], [2.487, 5.26, 18.312], [7.516, 6.514, 18.297], [4.06, 2.006, 15.281], [4.254, 3.665, 21.061], [8.147, 10.412, 12.276], [1.01, 4.738, 14.79], [6.007, 10.331, 20.587], [0.754, 5.031, 22.534], [7.753, 10.285, 22.548], [7.757, 5.032, 22.534], [2.505, 5.08, 20.578], [4.025, 1.109, 18.281], [9.909, 9.29, 16.787], [2.474, 10.353, 18.566], [7.752, 2.227, 22.59], [5.893, 4.112, 16.904], [7.752, 7.472, 22.592], [1.27, 1.675, 15.556], [6.004, 6.327, 22.164], [6.042, 5.337, 18.532], [4.253, 2.225, 22.592], [0.755, 8.919, 21.074], [7.651, 2.955, 16.906], [5.205, 2.893, 13.708], [2.506, 2.551, 20.776], [9.505, 7.804, 20.782], [7.755, 8.918, 21.072], [9.504, 10.331, 20.592], [4.384, 2.721, 17.171], [6.004, 7.804, 20.781], [2.504, 10.332, 20.589], [9.504, 6.326, 22.164], [9.503, 1.084, 22.173], [2.504, 6.327, 22.164], [0.786, 9.143, 18.961], [0.555, 2.604, 17.22], [0.755, 2.228, 22.588], [9.605, 10.339, 18.377], [6.004, 1.08, 22.17], [2.534, 9.297, 16.816], [0.802, 7.896, 16.756], [1.291, 8.054, 14.76], [2.478, 3.608, 16.931], [0.922, 6.567, 18.419], [0.935, 1.138, 18.463], [7.765, 9.65, 18.893], [9.504, 2.552, 20.778], [4.259, 10.283, 22.546], [5.967, 1.279, 12.901], [4.256, 5.031, 22.534], [4.029, 8.064, 14.919], [4.383, 6.44, 18.268], [6.322, 1.55, 17.317], [4.17, 8.003, 16.94], [9.506, 5.08, 20.576], [6.003, 2.552, 20.777], [7.754, 3.666, 21.059], [2.505, 7.806, 20.782], [0.76, 3.942, 18.823], [2.229, 3.043, 14.466], [2.505, 1.082, 22.171], [2.597, 6.476, 16.56], [0.755, 7.472, 22.593], [2.775, 6.355, 14.349], [9.151, 1.636, 17.437], [9.306, 2.417, 14.078], [2.58, 9.688, 14.413], [3.752, 4.401, 14.466], [7.744, 3.838, 18.758], [9.947, 6.468, 16.19], [9.446, 5.595, 18.411], [9.551, 4.035, 16.514], [9.951, 1.082, 12.542]]}, "structure_after_r2SCAN": {"cell_angstrom": [10.5, 10.5, 28.0], "elements": "O Si Si O Si Si O O O O O O O O Si Si O Si O O Si O Si O O O O O O O O O Si Si Si Si O Si O O O O O O O O O Si Si Si O O Si O Si Si Si O O Si O Si O O O O O O O O Si O O O O Hf O Hf Hf O O Hf O O Hf O O O O O O O O O Hf O O O O Hf Hf O Hf Hf Hf O O Hf O Hf O O Hf Hf Hf O Hf O Hf Hf O Hf O O O O O O O O O O O O Hf O O Hf O O Hf Hf O O Sm O O Gd O O O Gd O Sm", "tags": "0011110101001001111010101000011110000011100111111000010001011110000010012121122121112112222211121212122112222122222112121111111221211112222112121111111111", "positions_angstrom": [[3.792, 8.636, 7.794], [7.759, 6.128, 6.061], [9.846, 1.051, 9.513], [5.599, 9.267, 12.355], [10.474, 8.747, 9.066], [1.809, 9.943, 11.161], [2.529, 9.743, 5.864], [4.292, 5.168, 9.969], [0.84, 8.974, 7.668], [9.674, 7.332, 9.16], [9.82, 1.981, 8.196], [0.315, 0.647, 6.176], [0.993, 8.775, 10.338], [5.934, 2.507, 5.77], [5.158, 8.145, 8.535], [6.504, 0.113, 11.999], [7.891, 3.696, 12.052], [3.136, 1.264, 9.219], [3.249, 2.358, 12.694], [5.305, 6.587, 8.152], [9.86, 5.281, 15.131], [7.894, 6.068, 7.672], [4.241, 5.232, 11.546], [7.062, 10.428, 5.724], [6.604, 2.993, 9.817], [6.581, 5.103, 5.612], [7.075, 1.338, 7.922], [5.059, 8.904, 5.487], [7.426, 7.683, 5.652], [4.944, 8.283, 10.102], [2.98, 8.832, 12.023], [6.26, 0.46, 10.392], [8.024, 3.436, 10.469], [0.003, 4.905, 6.199], [1.467, 10.311, 6.949], [2.9, 5.617, 5.994], [6.392, 8.9, 7.792], [5.436, 4.038, 6.078], [5.289, 4.254, 12.206], [2.68, 4.743, 11.788], [8.941, 2.04, 10.491], [0.161, 3.307, 6.046], [8.515, 2.015, 5.873], [4.391, 6.751, 12.152], [1.322, 10.444, 12.652], [0.612, 0.802, 10.494], [2.695, 2.651, 10.035], [8.182, 3.711, 13.631], [6.114, 1.539, 9.203], [7.073, 1.446, 6.304], [10.377, 5.223, 7.798], [4.625, 1.343, 8.502], [3.629, 8.592, 6.158], [8.7, 4.762, 9.786], [6.535, 8.962, 6.153], [9.963, 1.967, 6.576], [4.356, 5.309, 8.417], [0.938, 2.988, 12.398], [9.2, 5.596, 5.478], [2.318, 3.115, 11.561], [3.081, 0.111, 10.352], [4.496, 8.342, 11.646], [9.414, 10.015, 9.128], [1.372, 5.433, 5.526], [4.016, 4.548, 5.406], [2.956, 5.472, 7.619], [5.168, 4.098, 7.693], [2.117, 0.875, 8.023], [8.734, 5.208, 13.986], [3.246, 7.139, 5.586], [9.157, 5.873, 8.651], [5.579, 9.309, 16.65], [4.081, 7.618, 22.36], [4.022, 4.026, 18.714], [0.584, 10.432, 22.315], [5.749, 10.461, 18.155], [4.034, 9.238, 18.726], [0.583, 3.813, 20.825], [4.084, 9.064, 20.838], [6.867, 3.429, 14.594], [5.835, 5.228, 20.344], [2.31, 5.404, 18.08], [7.284, 6.66, 18.02], [3.873, 2.018, 15.158], [4.082, 3.812, 20.827], [8.051, 10.419, 12.31], [0.835, 4.858, 14.606], [5.835, 10.477, 20.354], [0.582, 5.178, 22.3], [7.58, 10.432, 22.315], [7.585, 5.179, 22.3], [2.333, 5.226, 20.344], [3.857, 1.224, 18.092], [9.767, 9.45, 16.567], [2.307, 10.482, 18.356], [7.58, 2.374, 22.356], [5.71, 4.211, 16.704], [7.58, 7.619, 22.359], [1.096, 1.791, 15.377], [5.832, 6.474, 21.93], [5.868, 5.439, 18.309], [4.081, 2.372, 22.358], [0.583, 9.066, 20.84], [7.482, 3.07, 16.723], [5.056, 2.92, 13.65], [2.333, 2.698, 20.543], [9.333, 7.951, 20.549], [7.583, 9.065, 20.839], [9.331, 10.478, 20.359], [4.208, 2.84, 17.008], [5.832, 7.951, 20.547], [2.332, 10.479, 20.356], [9.332, 6.473, 21.93], [9.331, 1.231, 21.939], [2.332, 6.474, 21.93], [0.621, 9.286, 18.744], [0.366, 2.742, 17.03], [0.583, 2.374, 22.355], [9.446, 10.478, 18.152], [5.832, 1.227, 21.937], [2.424, 9.419, 16.637], [0.678, 8.065, 16.516], [1.22, 8.287, 14.596], [2.302, 3.72, 16.716], [0.784, 6.712, 18.195], [0.776, 1.259, 18.221], [7.6, 9.791, 18.666], [9.332, 2.699, 20.545], [4.087, 10.43, 22.312], [5.847, 1.313, 12.877], [4.084, 5.178, 22.301], [3.971, 8.164, 14.776], [4.205, 6.534, 18.092], [6.15, 1.69, 17.151], [4.036, 8.101, 16.781], [9.333, 5.226, 20.343], [5.831, 2.699, 20.544], [7.581, 3.813, 20.826], [2.333, 7.952, 20.548], [0.605, 4.073, 18.612], [2.076, 3.182, 14.35], [2.332, 1.229, 21.938], [2.447, 6.623, 16.361], [0.583, 7.618, 22.359], [2.623, 6.526, 14.051], [8.981, 1.783, 17.262], [9.193, 2.588, 14.126], [2.674, 9.928, 14.319], [3.636, 4.456, 14.381], [7.551, 3.982, 18.566], [9.825, 6.65, 15.955], [9.261, 5.781, 18.19], [9.378, 4.216, 16.361], [9.872, 1.107, 12.646]]}, "notes_on_the_results": {"known_limit": "Where our DFT code holds a lanthanide's 4f shell in the core, it uses pslibrary's PAW files with an added f projector. That projector was set by agreement with VASP, so a repeat in VASP isn't wholly independent. "}, "run_times": ["melt and quench of 2 cells with the learned potential PET-MAD, 64 runs (154 atoms): 2,703 to 4,880 s each on 4 vCPUs (AMD EPYC).", "r²SCAN relaxation in VASP, 128 runs (154 atoms): 825 to 3,685 s each on 16 vCPUs (AMD EPYC, Intel Xeon).", "HSE06 single point in VASP, 4 runs (154 atoms): 1,452 to 1,565 s each on 16 vCPUs (AMD EPYC)."]}